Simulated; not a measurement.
{"formula": "Ti4NbBi4", "space_group": "I4/m", "property": "surface energy and work function", "of": {"face": "(1 1 0)", "termination": "Bi, with Ti at 0.46 Å beneath it as cut"}, "method": {"name": "r²SCAN on a slab", "program": "dft", "known_error": "In our r²SCAN tests on four faces of Fe and Ni, work functions were 0.25 to 1.0 eV too low, and Fe's mean surface energy matched measurement; other magnets' are untested."}, "notes": ["The slab was started in the crystal's magnetic order, and no other was tried at the face.", "The surface stress is rough: in our test on one face of a metal, it went from 0.8 to 1.9 N/m with the mesh and the thickness.", "The moments are sizes, for each element's outermost atoms, however deep those lie. Each is within a sphere whose radius is about 0.4 of its atom's shortest bond, so a change in that bond at the face changes the value by that alone.", "The cut breaks 7.2 Ti–Bi (2.91 Å) bonds per nm², for the two new faces together.", "The slab is bare and stoichiometric. A learned potential (PET-OMat) chose its cut and starting positions, from which r²SCAN relaxed it. A reconstruction may have been missed, and no other thickness was tried.", "The values leave out spin–orbit coupling."], "caution": "Some of these results are doubtful; see the notes after them.", "structure": {"cell": {"a": 10.678, "c": 3.69}, "sites": [["Ti", "8h", 0.3189, 0.3899, 0], ["Nb", "2a", 0, 0, 0], ["Bi", "8h", 0.0668, 0.2856, 0]], "relaxed_in": "r²SCAN", "starting_structure": "a calculated one, made by putting other elements into a structure from the Materials Project or the Crystallography Open Database and relaxing it with the learned potential PET-OMat", "slab": {"atoms": 18, "thickness_A": 15.1, "surface_cell": {"a": 3.69, "b": 7.77, "gamma": 76.3}}}, "values": {"surface_energy_J_per_m2": 0.36, "work_function_eV": 4.2, "tensile_surface_stress_averaged_over_directions_N_per_m": -0.3, "outer_atoms_move_out_from_slab_middle_A": {"Bi": -0.03}, "moment_within_spheres_of_topmost_atoms_μB": {"Ti": 0.2}, "their_moment_within_spheres_in_the_crystal_μB": {"Ti": 0.43}}, "ground_state": {"method": "r²SCAN", "program": "dft", "energy_above_hull_meV_per_atom": 0, "magnetic_order": "ferromagnetic", "kind_of_order_is_decided_in_this_method": false}, "notes_on_the_results": {"notes": ["Those differ slightly, which adds to the error of any difference between the runs, and can by itself fail a check.", "The atoms of so soft a crystal can stay where the learned potential left them, with forces under the limit, so the outer atoms' moves are unsure.", "The remaining notes are on the crystal's structure and ground state.", "The magnetic order is undecided, since the lowest states are too close to rank with confidence. DFT often gives a metal weak moments that the real one lacks, so this one's may not be real."]}, "run_times": {"this_property": ["The learned potential PET-OMat, first guess at the structure, which DFT may not use (9 atoms): 11 s on 4 vCPUs (Intel Xeon).", "The learned potential PET-OMat, screening and relaxations of candidate slabs, 3 runs (at most 96 atoms): from 25 s (1 face) to 2.9 min (14 faces) on 16 vCPUs, summing to 4.2 min.", "r²SCAN relaxation in a fixed cell (18 atoms, 50 k-points, spin-polarised, cell with vacuum, 6 steps): 3.3 min on 16 vCPUs (AMD EPYC).", "r²SCAN single point, 2 runs (spin-polarised): 5.9 min (18 atoms, 105 k-points, cell with vacuum) and 6.7 min (9 atoms, 945 k-points) on 4 vCPUs (Intel Xeon).", "r²SCAN single point, 4 runs (spin-polarised): from 55 s (9 atoms, 1,200 k-points) to 3.0 min (36 atoms, 60 k-points, cell with vacuum) on 16 vCPUs, summing to 7.4 min.", "r²SCAN relaxation in a fixed cell, 2 runs (spin-polarised, cell with vacuum): 8.3 min (18 atoms, 40 k-points, 4 steps) and 58 min (36 atoms, 30 k-points, 6 steps) on 16 vCPUs (Intel Xeon).", "Together these used 23 vCPU-hours.", "These runs were for 3 cuts of its faces together."]}}